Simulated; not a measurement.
{"film": "amorphous In–Ga–Zn oxide (In:Ga:Zn = 3:1:2)", "defect": "an oxygen vacancy", "method": "Plane-wave PAW DFT in VASP 6.6.1, with the potentials In_d, Ga_d_GW, Zn, O and H, at 450 eV, in a periodic amorphous cell of about 72 metal atoms, made self-consistent at the one k-point (¼, ¼, ¼). Each run begins with a rough one in PBEsol, which in a charged cell gives a BRMIX warning, as it starts from neutral atoms. Every run is a single point at a structure that r²SCAN relaxed in our DFT code, in a cell that a learned potential had quenched. A defect's structure is a minimum from a search about one site. It needn't be the lowest there, nor its charge the stable one. The cell has one defect for about 100 O, and a uniform background cancels any charge. Its O are matched to the perfect film's by the least movement, which also names any vacant site, and a distance from the defect is from the nearest of that site and its H. r²SCAN and LAK are meta-GGAs, and HSE06 is a screened hybrid. A quadrupole coupling, as NMR sees it, is C_Q = eQV_zz/h, where V_zz is the largest principal value in size of the electric field gradient at the nucleus, with the atoms at rest and no spin. η is that tensor's asymmetry, from 0 to 1, and near 1 the sign of C_Q means little. Q is 2.85783 for ²H, −25.58 for ¹⁷O, 772 for ¹¹⁵In, 107 for ⁷¹Ga and 122 for ⁶⁷Zn, in mb (Pyykkö, Mol. Phys. 116, 1328, 2018), the last good to 8%. The cores are frozen, so their polarisation is left out. The atoms described are any H, any hydroxyl's O, the nearest metal to any H on metal and, where electrons are trapped, the nearby metal or pair of metals whose spheres gain most s electrons in r²SCAN. Beside an H, those must also match the metals that hold the electrons in our DFT code. If that leaves no O or no metal, the most changed one is added, which is that within 4 Å whose 1s level the defect moves most, up or down. In, Ga and Zn count as bonded to O within 2.65, 2.35 and 2.5 Å, and to H within 2.45, 2.2 and 2.25, and H to O within 1.3.", "film's_making": "The film is modelled by 7 cubic, periodic and stoichiometric cells of 168 atoms, with no surface and no hydrogen of their own. A learned potential cooled each from a melt, at 10 K/ps from 1,900 to 700 K, at no pressure. 1 more of this film's cells was dropped for beginning to crystallise. r²SCAN relaxed the cells to zero pressure, though a cube keeps a shear stress of about 1 GPa, and aged them: it put a vacancy (neutral, and +2) or a proton at each O, or a hydride beside each metal atom, relaxed, undid that and relaxed again, and kept any form that was over 0.04 eV lower with no O–O or metal–metal bond. A wider search can still find lower ones. A sputtered or ALD film isn't made so, and its structure may differ.", "known_errors": "Against PySCF's r²SCAN with all electrons in 11 small molecules, the gradients at In, Ga and Zn were on average 10 to 12% too small with the usual potentials, and 2 to 4% with semicore ones, which free the next s and p shells. With either they were about 4% too small at O, and 3% too large at H. In four cells of amorphous InGaZnO₄, semicore potentials raised In's by 10%, Ga's by 9% and Zn's by 4%. No value here is corrected for that. In five defects' cells with the usual potentials, a cutoff of 600 eV or four k-points moved an element's in r²SCAN by under 1% on average. No larger cell was tried, and no second code has repeated a film.", "lab_check": "Against seven measured couplings of Zn, Ga and O in crystalline oxides and hydroxides, r²SCAN's median miss was 20%, which misses our bar of 15%, LAK's 20% and HSE06's 18%. r²SCAN's were 20 to 26% too small at three Ga, 43% at the one Zn, and up to 17% too large at three O. With semicore potentials, which we tried afterwards, its median miss was 18%. We found none at In or H, or in a film.", "series": "Quadrupole couplings: oxygen vacancies in amorphous In–Ga–Zn oxide (In:Ga:Zn = 3:1:2)", "cell": {"name": "cell 4, site 73", "atoms_with_no_defect": "In36 Ga12 Zn24 O96", "side_Å": 12.93, "film's_density_g/cm³": 6.19}, "charge": "+2", "metals_about_the_vacant_site_in_the_perfect_film": "In2GaZn", "atoms_within_4_Å_of_the_defect_or_described_below,_by_their_numbers_in_this_cell,_xyz_in_Å": "the vacant site: 0.00 0.00 0.00; O 153: 0.53 1.69 -0.75; In 3: -1.24 0.77 -1.45; In 24: 2.22 0.60 0.03; Ga 45: -1.07 1.06 1.86; O 96: -0.44 -0.59 2.39; O 155: -2.25 1.10 0.46; Zn 49: -1.38 -2.44 -0.78; O 156: -2.34 -0.97 -1.54; O 161: 0.34 -2.98 -0.33; O 141: 2.78 -1.38 0.05; O 131: 0.03 2.50 1.93; O 87: -0.12 0.45 -3.15; O 137: 2.37 0.40 2.17; Ga 47: 0.47 3.22 0.29; O 76: 2.85 0.35 -2.05; O 148: -2.66 -2.42 0.80; O 103: 2.46 2.72 0.83; In 33: 1.42 -1.01 3.47; Zn 57: -3.76 -0.97 -0.11; In 31: -2.00 -1.94 2.77; O 152: -2.40 2.42 -2.08", "about_this_form": ["The perfect film here is a lower form of the cell, to which the search for this defect led.", "The film doesn't go back once this defect is undone, so its changes include a lasting rearrangement."], "nuclei": [{"nucleus": "¹⁷O of atom 87", "is": "the most changed O within 4 Å", "neighbours_(and_how_many_O_each_metal_has)": "Zn at 1.79 Å (3 O), In at 2.06 Å (5 O), In at 2.06 Å (5 O)", "from_the_defect_Å": 3.19, "in_the_perfect_film": "Zn at 1.90 Å (4 O), In at 2.03 Å (6 O), In at 2.05 Å (6 O)", "moved_from_there_Å": 0.25, "in_the_perfect_film_in_r²SCAN": {"C_Q_MHz": 4.35, "η": 0.68}, "C_Q_MHz": {"r²SCAN": 5.26, "LAK": 4.75, "HSE06": 5.54}, "η": {"r²SCAN": 0.27, "LAK": 0.27, "HSE06": 0.28}}, {"nucleus": "¹¹⁵In of atom 24", "is": "the most changed metal within 4 Å", "neighbours": "O at 2.06, 2.16, 2.16, 2.18 and 2.28 Å; nearest metal Ga at 3.16 Å", "from_the_defect_Å": 2.3, "in_the_perfect_film": "O at 2.05, 2.11, 2.13, 2.14 and 2.34 Å; nearest metal In at 3.17 Å", "moved_from_there_Å": 0.35, "in_the_perfect_film_in_r²SCAN": {"C_Q_MHz": 145, "η": 0.52}, "C_Q_MHz": {"r²SCAN": 409, "LAK": 402, "HSE06": 432}, "η": {"r²SCAN": 0.32, "LAK": 0.33, "HSE06": 0.33}}], "other_atoms_within_4_Å": {"columns": "the atom (and its neighbours), its distance from the defect in Å, C_Q in MHz in the perfect film in r²SCAN, the same here in r²SCAN, LAK and HSE06, and η here in r²SCAN", "rows": ["O 153 (In2Ga, was In3Ga) 1.92 -2.97 4.06 3.76 4.28 0.59", "In 3 (5 O, was 6 O) 2.06 217 223 220 238 0.32", "Ga 45 (4 O, was 5 O) 2.40 2.4 12.1 12.2 12.8 0.31", "O 96 (In2Ga) 2.50 5.18 5.11 4.71 5.39 0.43", "O 155 (In2Ga, was In2GaZn) 2.55 2.45 -2.92 -2.84 -3.03 0.87", "Zn 49 (4 O) 2.91 -24.1 -32.0 -32.2 -33.5 0.60", "O 156 (InZn2, was InZn4) 2.96 0.68 2.87 2.67 3.01 0.67", "O 161 (InGaZn) 3.01 6.58 5.13 4.88 5.26 0.33", "O 141 (In3) 3.10 3.63 4.10 -3.69 4.41 0.94", "O 131 (InGa2) 3.15 5.26 4.62 4.36 4.78 0.56", "O 137 (In4) 3.24 1.19 1.67 1.61 1.73 0.48", "Ga 47 (5 O, was 4 O) 3.27 22.5 -23.4 -23.5 -24.2 0.98", "O 76 (In3Zn) 3.53 2.68 2.53 2.37 2.70 0.29", "O 148 (In2Zn2) 3.69 -2.71 2.26 2.12 2.41 0.38", "O 103 (In3Ga) 3.76 -3.60 3.10 2.93 3.20 0.69", "In 33 (6 O) 3.88 269 225 223 236 0.47", "Zn 57 (4 O, was 5 O) 3.88 17.1 -18.4 -18.8 -19.1 0.83", "In 31 (5 O) 3.93 -178 -214 -214 -225 0.19", "O 152 (In3Zn) 3.99 1.74 -2.20 -2.07 -2.25 0.98"]}, "run_times": ["r²SCAN ground state, with core levels and field gradients, in VASP, 2 runs (167 to 168 atoms): 645 to 762 s each on 16 vCPUs (AMD EPYC).", "LAK ground state, with core levels and field gradients, in VASP (167 atoms): 787 s on 16 vCPUs (AMD EPYC).", "HSE06 ground state, with core levels and field gradients, in VASP (167 atoms): 3,425 s on 16 vCPUs (AMD EPYC)."]}